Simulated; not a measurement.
{"formula": "CuScW2O8", "space_group": "P-1", "property": "Seebeck coefficient against doping and temperature", "of": {"carriers": "electrons"}, "method": {"name": "Boltzmann equation at a constant relaxation time, on HSE06's bands with spin–orbit coupling, as our own script fitted them to its levels and r²SCAN's", "program": "The DFT code and BoltzTraP2 26.3.1", "known_error": "In our only tests with gaps over 1 eV in r²SCAN, on three oxides and TiCoSb, whose gaps reach 2.2 eV, it fell short of all 14 measured coefficients, typically by a third."}, "notes": ["BoltzTraP2 interpolated the bands from 326 k-points that symmetry leaves distinct, and misses further points near the edges by about 1 meV.", "Each mass is that of one parabolic band with as many electrons and the same conductivity or Seebeck coefficient.", "The values without an axis are for grains of all orientations side by side. In so low a symmetry the axes are the conductivity's principal ones, which are found anew at each doping and temperature.", "While one sign of carrier conducts, the coefficient depends on how the relaxation time changes with energy, and not on its length. The second set of values has scattering in proportion to the density of states, which in doped crystals missed measurements by more, nearly always falling short, and sometimes had the wrong sign.", "Doping only moves the Fermi level in the static crystal's bands, which is crude at 10²¹ per cm³. Phonon drag and polarons are left out, and whether the crystal can be so doped or so heated isn't calculated.", "The remaining notes are on the crystal's structure and ground state.", "r²SCAN binds monovalent Cu in oxides too weakly against divalent Cu and the metal, by about 0.1 eV for each Cu atom in our test against measurement. So it makes Cu₂O unstable against CuO and Cu, though the real one is stable.", "r²SCAN puts Cu's and Ag's filled d levels too high, so such a compound's gap is typically 0.8 to 1.5 eV too narrow, and can close."], "caution": "Some of these results are doubtful; see the notes after them.", "values": {"net_doping_per_cm3": [1e+18, 1e+19, 1e+20, 1e+21], "seebeck_coefficient_microvolt_per_K": {"300 K": [-646, -448, -255, -97], "600 K": [-738, -540, -343, -158], "900 K": [-782, -584, -386, -193]}, "seebeck_coefficient_with_scattering_by_density_of_states_microvolt_per_K": {"300 K": [-596, -398, -205, -48], "600 K": [-679, -480, -284, -100], "900 K": [-729, -530, -333, -142]}, "seebeck_coefficient_by_axis_microvolt_per_K": {"best conducting": {"300 K": [-638, -440, -247, -95], "600 K": [-734, -536, -339, -155], "900 K": [-779, -580, -382, -189]}, "second": {"300 K": [-646, -448, -253, -83], "600 K": [-720, -522, -324, -136], "900 K": [-762, -563, -365, -172]}, "third": {"300 K": [-719, -521, -324, -150], "600 K": [-811, -613, -415, -217], "900 K": [-839, -640, -442, -240]}}, "conductivity_over_relaxation_time_1e18_per_ohm_m_s": {"300 K": [0.014, 0.14, 1.4, 12], "600 K": [0.011, 0.11, 1.1, 9.8], "900 K": [0.0088, 0.088, 0.87, 7.9]}, "conductivity_over_relaxation_time_by_axis_1e18_per_ohm_m_s": {"best conducting": {"300 K": [0.023, 0.23, 2.2, 18], "600 K": [0.017, 0.17, 1.7, 15], "900 K": [0.013, 0.13, 1.3, 12]}, "second": {"300 K": [0.017, 0.17, 1.6, 13], "600 K": [0.013, 0.12, 1.2, 10], "900 K": [0.0089, 0.089, 0.87, 7.5]}, "third": {"300 K": [0.0027, 0.027, 0.29, 4.1], "600 K": [0.004, 0.04, 0.41, 4.6], "900 K": [0.0043, 0.043, 0.43, 4.4]}}, "fermi_level_above_the_conduction_band_bottom_eV": {"300 K": [-0.13, -0.07, -0.01, 0.09], "600 K": [-0.33, -0.21, -0.09, 0.06], "900 K": [-0.55, -0.37, -0.19, 0.01]}, "conductivity_mass_in_electron_masses": {"300 K": [2.0, 2.0, 2.1, 2.4], "600 K": [2.5, 2.5, 2.5, 2.9], "900 K": [3.2, 3.2, 3.2, 3.6]}, "seebeck_mass_in_electron_masses": {"300 K": [3.3, 3.3, 3.3, 3.5], "600 K": [3.3, 3.3, 3.3, 3.3], "900 K": [3.1, 3.1, 3.1, 3.0]}, "highest_power_factor_over_relaxation_time_1e10_W_per_m_K2_s": {"300 K": 12, "600 K": 25, "900 K": 29}, "doping_at_that_power_factor_per_cm3": {"300 K": 5e+20, "600 K": 9e+20, "900 K": 1e+21}, "seebeck_coefficient_at_that_power_factor_microvolt_per_K": {"300 K": -138, "600 K": -167, "900 K": -193}, "gap_of_these_bands_eV": 2.08}, "structure": {"cell": {"a": 4.983, "b": 5.815, "c": 5.874, "alpha": 69.3, "beta": 65.46, "gamma": 89.54}, "sites": [["Cu", "1a", 0, 0, 0], ["Sc", "1e", 0.5, 0.5, 0], ["W", "2i", 0.2581, 0.8197, 0.4863], ["O", "2i", 0.1678, 0.1767, 0.2967], ["O", "2i", 0.2521, 0.6954, 0.251], ["O", "2i", 0.2784, 0.5617, 0.7531], ["O", "2i", 0.343, 0.0324, 0.7026]], "relaxed_in": "r²SCAN", "starting_structure": "a calculated one from the Alexandria database"}, "ground_state": {"method": "r²SCAN", "program": "dft", "energy_above_hull_meV_per_atom": 28, "magnetic_order": "none"}, "notes_on_the_results": {"notes": ["The bands are r²SCAN's, corrected by a fit to HSE06's own levels at 49 k-points. Near the edges the fit misses a point that is left out of it by about 4 meV, on average.", "The bands have a gap of 2.08 eV, against a gap of 1.08 eV in r²SCAN with spin–orbit coupling.", "Within 0.3 eV of their bottom, the conduction bands have minima at the zone-boundary point k = (0, 0.5, 0.5) (one valley). Here k is in the reciprocal axes of the conventional cell. Valleys with a barrier of under 15 meV between them count as one.", "The highest power factor is sought among the dopings of 10¹⁷ to 10²¹ per cm³ that give the coefficient the carriers' own sign, and leave the Fermi level within 0.5 eV of the gap. At 900 K it is still rising at one of those limits.", "The remaining notes are on the crystal's structure and ground state.", "Another structure of this formula, one from the Materials Project in space group C2/c, lies 26 meV per atom below the crystal."]}, "run_times": {"this_property": ["r²SCAN+SOC single point with band energies, 6 runs (12 atoms, 64 k-points): from 11 s (bands at 19 k-points) to 39 s (bands at 98 k-points) on 16 vCPUs, summing to 1.9 min.", "Gaussian-process model of a hybrid's correction to the bands, 3 runs: 1 to 2 s each on 4 vCPUs (AMD EPYC), summing to 4 s.", "HSE06+SOC single point with band energies, 2 runs (12 atoms, 36 k-points, light settings): 48 s (bands at 18 k-points) and 50 s (bands at 12 k-points) on 16 vCPUs (AMD EPYC).", "BoltzTraP2, band interpolation and Boltzmann transport (12 atoms, 7 bands, 326 irreducible k-points): 6 s on 4 vCPUs (AMD EPYC).", "BoltzTraP2, band interpolation and search for valleys (12 atoms, 7 bands, 326 irreducible k-points): 3 s on 4 vCPUs (AMD EPYC).", "Together these used 58 vCPU-minutes."]}}